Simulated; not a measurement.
{"material": "Au₂Bi on InAlP₂(110)", "family": "metallic compounds on III–V and II–VI semiconductors", "design": {"semiconductor": "InAlP2", "face": "(110)", "contact": "Au2Bi"}, "name": "Au₂Bi on InAlP₂(110)", "semiconductor": "InAlP2", "semiconductor_face": "(110)", "contact": "Au2Bi", "contact_structure": "relaxed from COD 9013900", "contact_space_group": "Fd-3m", "spin": "none, so any magnetic order is left out", "terminating_element": null, "segregated_element": null, "method": "Periodic cells of alternating semiconductor and contact, each with two interfaces and its own orientation of the contact, which takes the strain. The learned potential PET-MAD chose each cell's endings and arrangement. Our DFT code then relaxed all but the semiconductor's middle in r²SCAN (PAW, 480 eV). A barrier joins r²SCAN's Fermi level to the bulk's HSE06 band edges through the electrostatic potential in that middle, with spin–orbit coupling in the valence edge. It and the interface energy are means of the cell's two interfaces. The interface energy is against the bulk semiconductor and the strained contact, whose strain energy is the learned potential's, at the chemical potentials given, which are in the middle of any range that is left free, and against the pure element for any added atoms. That with no reservoir has each cell at the potentials that favour it least, of those that the two crystals allow with the difference between the two mixed elements held as given. A relaxation has settled once its forces are under 0.12 eV/Å and the next step promises under 0.03 eV, or once they are under 0.35 eV/Å and two steps have gained under 0.03 eV.", "check_against_measurements": {"summary": "This method failed its comparison with measurements on such contacts. Against 47 published barriers of cleanly laid contacts on III–V crystals, nearly all pure metals and two on an antimony-covered face, it was 0.30 eV off (root mean square), and 0.19 eV too low on average. The difference between two contacts on one crystal was 0.22 eV off, which is worse than the 0.17 eV of predicting none, though the difference between two semiconductors under one metal did beat that. These compounds, the ordered alloys and interface energies are unchecked. So these values are this method's, and aren't known to be a real contact's.", "properties": {}}, "notes": ["every interface is clean and at 0 K; the search lets the outer 3 to 4 Å of each crystal mix, which for a reactive metal can take up most or all of the contact, as that may be only 11 Å thick", "the search is short and can miss the lowest arrangement, and the barriers have no image lowering or band bending", "the k-mesh is shifted to leave out the zone's centre, so states at a band's very edge aren't sampled; a negative barrier means that the Fermi level lies in the band, and its size is rough", "VASP supplied the band edges' small steps from the k-mesh to the true extrema, and the spin–orbit shift", "the two mixed elements' chemical potentials differ as the energies of formation of InP and AlP do, or as nearly as the contact allows", "InAlP₂ is an ordered crystal, which stands for the alloy with equal parts"], "electron_barrier_eV": 1.37, "hole_barrier_eV": 0.86, "hse06_band_gap_eV": 2.23, "interface_energy_J_per_m2": 0.48, "interface_energy_with_no_reservoir_J_per_m2": 0.5, "values_are": "means over the cells", "cells_without_a_result": 0, "barrier_standard_error_eV": 0.1, "barrier_standard_error_is": "from the 0.14 eV by which such a contact's cells usually scatter", "chemical_potentials_against_the_elements_eV": {"In": -0.36, "Al": -1.1, "P": -0.36, "Au": 0.02, "Bi": 0.02}, "cells": [{"contact_face": "(110)", "contact_strains_percent": [0.3, -0.0], "area_angstrom2": 45.7, "formula": "Al12Au17Bi8In14P26", "electron_barrier_eV": 1.41, "hole_barrier_eV": 0.82, "interface_energy_J_per_m2": 0.48, "k_mesh": [6, 4, 1], "largest_force_eV_per_angstrom": 0.05, "relaxation_settled": true, "thickest_mixed_layer_angstrom": 0.0, "contact_atoms": 25, "contact_atoms_over_3.6_angstrom_from_the_semiconductors": 16, "structure_from_the_learned_potential": {"lattice_angstrom": [[0.0, 5.692, 0.0], [-8.024, 0.0, 0.0], [-0.205, -2.273, 38.625]], "species": ["Au", "Au", "Au", "Bi", "Au", "Bi", "Au", "In", "In", "P", "P", "P", "P", "Al", "Al", "In", "In", "P", "P", "Al", "P", "Al", "P", "In", "In", "P", "P", "Al", "P", "Al", "P", "In", "In", "P", "P", "Al", "P", "Al", "P", "In", "In", "P", "P", "Al", "P", "Al", "P", "P", "P", "In", "In", "Al", "Al", "P", "P", "P", "P", "In", "In", "Au", "Bi", "Au", "Au", "Bi", "Au", "Au", "Au", "Au", "Au", "Bi", "Bi", "Au", "Au", "Au", "Au", "Bi", "Bi"], "cartesian_positions_angstrom": [[-7.797, 0.437, -16.443], [-3.854, 3.478, -16.078], [-1.358, 4.276, -15.028], [-6.701, 2.891, -15.105], [-1.959, 1.525, -14.648], [-4.327, 5.627, -14.191], [-7.367, 0.515, -13.59], [-1.94, 2.857, -12.29], [-6.138, 2.73, -12.014], [-7.982, 4.491, -11.997], [-4.045, 4.244, -11.921], [-1.992, 1.32, -10.159], [-6.008, 1.242, -9.976], [-3.982, 5.679, -10.029], [-0.016, 5.676, -9.976], [-2.014, 2.805, -8.08], [-6.0, 2.867, -8.027], [-3.984, 4.406, -8.014], [-0.017, 4.375, -7.989], [-4.012, 0.0, -6.018], [-6.018, 1.294, -6.018], [-8.024, 0.0, -6.018], [-2.006, 1.294, -6.018], [-6.018, 2.846, -4.012], [-2.006, 2.846, -4.012], [-4.012, 4.398, -4.012], [-8.024, 4.398, -4.012], [-4.012, 0.0, -2.006], [-6.018, 1.294, -2.006], [-8.024, 0.0, -2.006], [-2.006, 1.294, -2.006], [-6.018, 2.846, 0.0], [-2.006, 2.846, 0.0], [-4.012, 4.398, 0.0], [-8.024, 4.398, 0.0], [-4.012, 0.0, 2.006], [-6.018, 1.294, 2.006], [-8.024, 0.0, 2.006], [-2.006, 1.294, 2.006], [-6.018, 2.846, 4.012], [-2.006, 2.846, 4.012], [-4.012, 4.398, 4.012], [-8.024, 4.398, 4.012], [-4.012, 0.0, 6.018], [-6.018, 1.294, 6.018], [-8.024, 0.0, 6.018], [-2.006, 1.294, 6.018], [-4.012, 4.368, 7.978], [-0.012, 4.395, 8.014], [-6.035, 2.833, 8.06], [-2.003, 2.82, 8.069], [-4.03, 5.663, 9.966], [-8.028, 5.668, 10.028], [-6.032, 1.272, 10.064], [-2.018, 1.27, 10.097], [-7.986, 4.246, 11.942], [-4.012, 4.411, 11.944], [-2.044, 2.79, 12.179], [-5.91, 2.744, 12.174], [-4.721, 0.436, 13.429], [-7.951, 5.694, 14.2], [-2.313, 1.507, 14.552], [-6.038, 2.244, 14.916], [-2.782, 4.21, 15.409], [-5.64, 4.848, 15.81], [-0.006, 3.562, 16.414], [-4.015, 1.24, 16.798], [-1.71, 5.463, 17.85], [-2.007, 2.611, 18.203], [-6.979, 1.222, 17.865], [-4.775, 3.898, 18.382], [-7.818, 4.003, 19.348], [-3.741, 0.836, 19.67], [-6.058, 2.216, 20.662], [-5.703, 5.062, 21.101], [-2.866, 3.787, 21.231], [-0.902, 0.908, 20.705]]}, "structure_relaxed_in_r2scan": {"lattice_angstrom": [[0.0, 5.692, 0.0], [-8.024, 0.0, 0.0], [-0.143, -2.244, 38.679]], "species": ["Au", "Au", "Au", "Bi", "Au", "Bi", "Au", "In", "In", "P", "P", "P", "P", "Al", "Al", "In", "In", "P", "P", "Al", "P", "Al", "P", "In", "In", "P", "P", "Al", "P", "Al", "P", "In", "In", "P", "P", "Al", "P", "Al", "P", "In", "In", "P", "P", "Al", "P", "Al", "P", "P", "P", "In", "In", "Al", "Al", "P", "P", "P", "P", "In", "In", "Au", "Bi", "Au", "Au", "Bi", "Au", "Au", "Au", "Au", "Au", "Bi", "Bi", "Au", "Au", "Au", "Au", "Bi", "Bi"], "cartesian_positions_angstrom": [[-7.58, 0.349, -16.34], [-3.888, 3.54, -16.194], [-1.403, 4.292, -15.1], [-6.808, 2.835, -15.081], [-1.967, 1.565, -14.7], [-4.291, 5.655, -14.235], [-7.494, 0.481, -13.528], [-1.937, 2.852, -12.278], [-6.125, 2.731, -12.02], [-7.988, 4.462, -11.934], [-4.047, 4.245, -11.959], [-1.997, 1.311, -10.156], [-6.003, 1.244, -9.985], [-3.982, 5.661, -10.035], [-0.015, 5.684, -9.941], [-2.016, 2.802, -8.077], [-5.998, 2.861, -8.024], [-3.987, 4.396, -8.017], [-0.015, 4.362, -7.98], [-4.012, 0.0, -6.018], [-6.018, 1.294, -6.018], [-8.024, 0.0, -6.018], [-2.006, 1.294, -6.018], [-6.018, 2.846, -4.012], [-2.006, 2.846, -4.012], [-4.012, 4.398, -4.012], [-8.024, 4.398, -4.012], [-4.012, 0.0, -2.006], [-6.018, 1.294, -2.006], [-8.024, 0.0, -2.006], [-2.006, 1.294, -2.006], [-6.018, 2.846, 0.0], [-2.006, 2.846, 0.0], [-4.012, 4.398, 0.0], [-8.024, 4.398, 0.0], [-4.012, 0.0, 2.006], [-6.018, 1.294, 2.006], [-8.024, 0.0, 2.006], [-2.006, 1.294, 2.006], [-6.018, 2.846, 4.012], [-2.006, 2.846, 4.012], [-4.012, 4.398, 4.012], [-8.024, 4.398, 4.012], [-4.012, 0.0, 6.018], [-6.018, 1.294, 6.018], [-8.024, 0.0, 6.018], [-2.006, 1.294, 6.018], [-4.014, 4.367, 7.989], [-0.013, 4.385, 8.004], [-6.035, 2.833, 8.052], [-2.005, 2.821, 8.056], [-4.033, 5.665, 9.97], [-8.029, 5.67, 10.003], [-6.035, 1.281, 10.066], [-2.022, 1.276, 10.09], [-7.965, 4.253, 11.918], [-4.039, 4.434, 11.979], [-2.044, 2.842, 12.128], [-5.91, 2.724, 12.204], [-4.712, 0.444, 13.484], [-7.923, 5.703, 14.162], [-2.281, 1.461, 14.448], [-6.085, 2.229, 14.958], [-2.802, 4.084, 15.507], [-5.664, 4.823, 15.881], [-0.034, 3.544, 16.472], [-3.985, 1.259, 16.731], [-1.749, 5.402, 17.876], [-1.968, 2.541, 18.222], [-6.894, 1.123, 17.833], [-4.924, 3.786, 18.438], [-7.858, 4.042, 19.502], [-3.801, 0.843, 19.576], [-5.983, 2.262, 20.752], [-5.668, 5.144, 21.058], [-2.589, 3.98, 21.204], [-0.988, 1.003, 20.638]]}}, {"contact_face": "(100)", "contact_strains_percent": [6.0, 0.3], "area_angstrom2": 68.5, "formula": "Al18Au26Bi13In22P39", "electron_barrier_eV": 1.33, "hole_barrier_eV": 0.9, "interface_energy_J_per_m2": 0.48, "rough_electron_barriers_at_the_semiconductors_upper_and_lower_faces_from_the_field_in_its_middle_eV": [1.43, 1.24], "k_mesh": [6, 2, 1], "largest_force_eV_per_angstrom": 0.075, "relaxation_settled": true, "thickest_mixed_layer_angstrom": 0.5, "contact_atoms": 39, "contact_atoms_over_3.6_angstrom_from_the_semiconductors": 25, "structure_from_the_learned_potential": {"lattice_angstrom": [[0.0, 5.692, 0.0], [-12.035, 0.0, 0.0], [-0.557, 1.618, 39.55]], "species": ["Au", "Au", "Au", "Au", "Bi", "Bi", "Au", "Au", "Au", "In", "Bi", "Au", "In", "In", "P", "In", "P", "P", "P", "P", "P", "Al", "Al", "Al", "In", "In", "In", "P", "P", "P", "Al", "P", "Al", "P", "Al", "P", "In", "In", "In", "P", "P", "P", "Al", "P", "Al", "P", "Al", "P", "In", "In", "In", "P", "P", "P", "Al", "P", "Al", "P", "Al", "P", "In", "In", "In", "P", "P", "P", "Al", "P", "Al", "P", "Al", "P", "P", "P", "P", "In", "In", "In", "Al", "Al", "Al", "P", "P", "P", "P", "P", "P", "In", "In", "In", "Au", "Au", "Bi", "Bi", "Au", "Au", "Au", "Au", "Bi", "Bi", "Au", "Au", "Au", "Au", "Bi", "Bi", "Au", "Au", "Au", "Au", "Bi", "Bi", "Au", "Au", "Au", "Au", "Bi", "Bi"], "cartesian_positions_angstrom": [[-2.494, 0.398, -17.101], [-6.02, 0.214, -16.561], [-8.836, 0.408, -16.774], [-11.784, 0.9, -16.429], [-10.658, 3.856, -15.838], [-4.241, 3.557, -15.815], [-6.706, 2.304, -14.75], [-1.925, 1.87, -14.774], [-7.441, 5.155, -14.261], [-9.584, 1.238, -14.236], [-4.275, 0.391, -13.861], [-0.109, 5.667, -13.892], [-1.964, 2.78, -12.242], [-6.035, 2.778, -12.129], [-7.992, 4.41, -12.038], [-10.017, 2.887, -12.006], [-3.999, 4.3, -11.886], [-0.007, 4.37, -11.942], [-2.009, 1.301, -10.111], [-5.991, 1.27, -10.067], [-10.022, 1.274, -10.026], [-8.001, 5.7, -10.046], [-3.987, 5.666, -9.969], [-0.015, 5.692, -9.993], [-2.002, 2.822, -8.069], [-6.018, 2.837, -8.055], [-10.025, 2.849, -8.03], [-8.017, 4.401, -8.033], [-0.004, 4.392, -8.0], [-4.003, 4.38, -7.983], [-8.024, 0.0, -6.018], [-10.03, 1.294, -6.018], [-4.012, 0.0, -6.018], [-6.018, 1.294, -6.018], [-12.035, 0.0, -6.018], [-2.006, 1.294, -6.018], [-10.03, 2.846, -4.012], [-6.018, 2.846, -4.012], [-2.006, 2.846, -4.012], [-8.024, 4.398, -4.012], [-4.012, 4.398, -4.012], [-12.035, 4.398, -4.012], [-8.024, 0.0, -2.006], [-10.03, 1.294, -2.006], [-4.012, 0.0, -2.006], [-6.018, 1.294, -2.006], [-12.035, 0.0, -2.006], [-2.006, 1.294, -2.006], [-10.03, 2.846, 0.0], [-6.018, 2.846, 0.0], [-2.006, 2.846, 0.0], [-8.024, 4.398, 0.0], [-4.012, 4.398, 0.0], [-12.035, 4.398, 0.0], [-8.024, 0.0, 2.006], [-10.03, 1.294, 2.006], [-4.012, 0.0, 2.006], [-6.018, 1.294, 2.006], [-12.035, 0.0, 2.006], [-2.006, 1.294, 2.006], [-10.03, 2.846, 4.012], [-6.018, 2.846, 4.012], [-2.006, 2.846, 4.012], [-8.024, 4.398, 4.012], [-4.012, 4.398, 4.012], [-12.035, 4.398, 4.012], [-8.024, 0.0, 6.018], [-10.03, 1.294, 6.018], [-4.012, 0.0, 6.018], [-6.018, 1.294, 6.018], [-12.035, 0.0, 6.018], [-2.006, 1.294, 6.018], [-8.029, 4.373, 7.98], [-3.995, 4.391, 8.004], [-0.026, 4.393, 8.013], [-6.007, 2.84, 8.056], [-10.051, 2.84, 8.056], [-2.011, 2.812, 8.075], [-8.027, 5.665, 9.961], [-3.992, 5.674, 10.015], [-0.037, 5.672, 10.031], [-6.016, 1.245, 10.038], [-10.046, 1.24, 10.035], [-2.013, 1.35, 10.158], [-8.027, 4.175, 11.796], [-11.965, 4.462, 12.071], [-4.091, 4.418, 12.019], [-5.974, 2.703, 12.144], [-10.106, 2.71, 12.121], [-2.005, 2.916, 12.322], [-11.071, 0.431, 13.613], [-5.033, 0.362, 13.514], [-2.052, 0.538, 14.155], [-8.294, 5.24, 14.24], [-9.492, 2.376, 14.863], [-6.719, 2.093, 14.792], [-3.999, 2.351, 15.333], [-0.14, 2.163, 15.626], [-11.39, 4.853, 16.328], [-5.21, 4.819, 16.224], [-7.872, 3.627, 16.892], [-2.107, 3.65, 16.892], [-7.791, 0.833, 17.255], [-2.214, 0.785, 17.132], [-4.902, 1.994, 18.262], [-10.504, 2.092, 18.157], [-3.781, 4.778, 18.919], [-9.652, 4.919, 18.773], [-6.805, 4.814, 19.344], [-0.768, 4.933, 19.105], [-1.708, 2.169, 19.807], [-7.802, 2.1, 20.114], [-4.999, 0.65, 20.953], [-11.134, 0.787, 20.829], [-5.074, 3.504, 21.181], [-10.932, 3.638, 20.939], [-1.84, 4.937, 21.999], [-8.232, 4.882, 22.184]]}, "structure_relaxed_in_r2scan": {"lattice_angstrom": [[0.0, 5.692, 0.0], [-12.035, 0.0, 0.0], [-0.551, 1.697, 39.601]], "species": ["Au", "Au", "Au", "Au", "Bi", "Bi", "Au", "Au", "Au", "In", "Bi", "Au", "In", "In", "P", "In", "P", "P", "P", "P", "P", "Al", "Al", "Al", "In", "In", "In", "P", "P", "P", "Al", "P", "Al", "P", "Al", "P", "In", "In", "In", "P", "P", "P", "Al", "P", "Al", "P", "Al", "P", "In", "In", "In", "P", "P", "P", "Al", "P", "Al", "P", "Al", "P", "In", "In", "In", "P", "P", "P", "Al", "P", "Al", "P", "Al", "P", "P", "P", "P", "In", "In", "In", "Al", "Al", "Al", "P", "P", "P", "P", "P", "P", "In", "In", "In", "Au", "Au", "Bi", "Bi", "Au", "Au", "Au", "Au", "Bi", "Bi", "Au", "Au", "Au", "Au", "Bi", "Bi", "Au", "Au", "Au", "Au", "Bi", "Bi", "Au", "Au", "Au", "Au", "Bi", "Bi"], "cartesian_positions_angstrom": [[-2.521, 0.281, -17.044], [-6.032, 0.223, -16.57], [-8.872, 0.374, -16.741], [-11.845, 0.94, -16.378], [-10.728, 3.955, -15.854], [-4.322, 3.625, -15.774], [-6.736, 2.309, -14.735], [-2.028, 1.802, -14.768], [-7.475, 5.162, -14.291], [-9.592, 1.274, -14.267], [-4.353, 0.411, -13.806], [-0.099, 5.701, -13.848], [-1.943, 2.757, -12.249], [-6.018, 2.795, -12.082], [-7.967, 4.411, -12.057], [-9.99, 2.889, -12.003], [-3.971, 4.294, -11.88], [0.004, 4.363, -11.946], [-1.998, 1.301, -10.109], [-5.986, 1.265, -10.05], [-10.014, 1.277, -10.04], [-7.993, 5.695, -10.041], [-3.977, 5.665, -9.964], [-0.006, 5.688, -9.991], [-1.995, 2.822, -8.061], [-6.016, 2.839, -8.042], [-10.019, 2.841, -8.031], [-8.016, 4.395, -8.037], [0.004, 4.385, -8.005], [-3.999, 4.374, -7.984], [-8.024, 0.0, -6.018], [-10.03, 1.294, -6.018], [-4.012, 0.0, -6.018], [-6.018, 1.294, -6.018], [-12.035, 0.0, -6.018], [-2.006, 1.294, -6.018], [-10.03, 2.846, -4.012], [-6.018, 2.846, -4.012], [-2.006, 2.846, -4.012], [-8.024, 4.398, -4.012], [-4.012, 4.398, -4.012], [-12.035, 4.398, -4.012], [-8.024, 0.0, -2.006], [-10.03, 1.294, -2.006], [-4.012, 0.0, -2.006], [-6.018, 1.294, -2.006], [-12.035, 0.0, -2.006], [-2.006, 1.294, -2.006], [-10.03, 2.846, 0.0], [-6.018, 2.846, 0.0], [-2.006, 2.846, 0.0], [-8.024, 4.398, 0.0], [-4.012, 4.398, 0.0], [-12.035, 4.398, 0.0], [-8.024, 0.0, 2.006], [-10.03, 1.294, 2.006], [-4.012, 0.0, 2.006], [-6.018, 1.294, 2.006], [-12.035, 0.0, 2.006], [-2.006, 1.294, 2.006], [-10.03, 2.846, 4.012], [-6.018, 2.846, 4.012], [-2.006, 2.846, 4.012], [-8.024, 4.398, 4.012], [-4.012, 4.398, 4.012], [-12.035, 4.398, 4.012], [-8.024, 0.0, 6.018], [-10.03, 1.294, 6.018], [-4.012, 0.0, 6.018], [-6.018, 1.294, 6.018], [-12.035, 0.0, 6.018], [-2.006, 1.294, 6.018], [-8.032, 4.37, 7.979], [-3.997, 4.39, 8.002], [-0.025, 4.391, 8.015], [-6.011, 2.846, 8.04], [-10.05, 2.842, 8.046], [-2.011, 2.813, 8.066], [-8.031, 5.666, 9.958], [-3.999, 5.689, 9.997], [-0.046, 5.675, 10.023], [-6.028, 1.259, 10.024], [-10.052, 1.239, 10.03], [-2.016, 1.363, 10.16], [-8.043, 4.197, 11.822], [-11.969, 4.473, 12.066], [-4.115, 4.432, 11.993], [-5.988, 2.719, 12.132], [-10.121, 2.728, 12.093], [-2.022, 2.971, 12.281], [-11.136, 0.472, 13.625], [-5.001, 0.416, 13.447], [-2.022, 0.658, 14.209], [-8.362, 5.282, 14.231], [-9.46, 2.403, 14.824], [-6.641, 2.106, 14.776], [-3.932, 2.447, 15.387], [-0.139, 2.385, 15.48], [-11.391, 4.949, 16.528], [-5.331, 4.88, 16.235], [-7.81, 3.533, 16.883], [-2.068, 3.582, 17.035], [-7.785, 0.757, 17.272], [-2.18, 0.761, 17.197], [-4.896, 1.901, 18.219], [-10.359, 2.034, 17.962], [-3.814, 4.68, 18.954], [-9.513, 4.718, 18.9], [-6.668, 4.679, 19.266], [-0.827, 4.914, 19.148], [-1.564, 2.057, 20.052], [-7.747, 1.988, 20.258], [-5.032, 0.669, 20.96], [-10.993, 0.694, 20.783], [-5.029, 3.555, 21.307], [-11.053, 3.503, 20.925], [-1.845, 4.95, 21.92], [-8.498, 4.835, 21.874]]}}], "run_times": ["structure search with the learned potential PET-MAD, 2 runs (77 to 118 atoms): 349 to 371 s each on 16 vCPUs (AMD EPYC, Intel Xeon).", "r²SCAN relaxation in our DFT code, 2 runs (77 to 118 atoms): 82 to 237 s each on 16 vCPUs (AMD EPYC, Intel Xeon).", "r²SCAN single point in our DFT code (77 atoms): 411 s on 16 vCPUs (Intel Xeon).", "r²SCAN single point in our DFT code (118 atoms): 111 s on 16 vCPUs (AMD EPYC)."]}